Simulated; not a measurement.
{"material": "amorphous Ga₀.₈Sn₀.₂O₁.₆ on GaN", "family": "amorphous insulators on GaN and silicon carbide", "design": {"channel": "GaN", "host": "Ga", "guest": "Sn", "share": 0.2, "nitrogen": 0}, "what": "band alignment of amorphous Ga₀.₈Sn₀.₂O₁.₆ on GaN(0001)", "method": "The line-up is the mean of 10 stacks in r²SCAN, and the insulator's edges are the median of 6 vibrating cells in dielectric-dependent PBE0. All were quenched with the learned potential PET-MAD. The channel's edges are HSE06's, with spin–orbit coupling. The code is our DFT code, but for the channel's lattice and spin–orbit shift and the permittivity, which are VASP's. The interfaces are abrupt, with no interlayer. A stack has a gap if r²SCAN gives it over 0.3 eV at its one k-point. The others are averaged in, and the barriers are unsound if they are the majority. The optical permittivity is from r²SCAN in VASP.", "check_against_measurements": {"summary": "Barriers for holes were compared with 18 photoemission values from three groups, mostly of simple oxides on GaN. A change of insulator within one group's values was 0.63 eV off, against 1.03 eV for predicting no change, but among the metal oxides alone it was hardly better than predicting no change. Barriers for electrons failed the same check (1.6 eV off, no better than no change), and oxynitrides, the interface's own dipole and the other properties are unchecked.", "properties": {"barrier for holes": {"bar": "missed, with an error in a change of 0.63 eV, where 0.5 was allowed and predicting no change gives 1.03", "least_change_taken_as_resolved": "0.65 eV"}}, "failed": {"barrier for electrons": "an error in a change of 1.63 eV, against a bar of 0.50 and 1.60 for predicting no change"}}, "known_limit": "Against 12 measured cases on GaN and SiC, ten of this method's conduction edges were within about 0.8 eV, as often high as low. MgO's was about 3 eV too low, and that of an oxide of Al and Ti 1.5 eV too high. So a change in the barrier for electrons between insulators was no better than predicting none.", "caveats": ["By our own rule, a cell is partly crystallised if its cations' strongest Bragg peak is over half a perfect crystal's. Glassy ones have 0.15 to 0.4 of it, and some lie between.", "The hybrid's gaps of these glasses can miss those of real films by about 2 eV either way. Silica's is 9.9 eV against a measured 8.9 (Afanas'ev and Stesmans, 2000), and MgO's barriers on GaN are 2.3 eV for holes and 0.1 for electrons, against a measured 1.2 and 2.8 (Supardan and colleagues, 2019)."], "against_photoemission": "This very pair wasn't compared. In the check's Ga₂O₃ on GaN, the insulator's conduction edge over the channel's valence edge is 0.38 eV below one group's measured value, and the barrier for holes is within 0.1 eV of one group's measured value. This design may miss by another amount.", "percent_of_stacks_with_a_gap": 100.0, "channel_gap_ev": 3.154, "values": {"electron_barrier_ev": -0.054, "hole_barrier_ev": 1.052, "insulator_gap_ev": 4.153, "density_g_cm3": 5.335, "optical_permittivity": 3.603}, "standard_errors_of_sampling": {"electron_barrier_ev": 0.093, "hole_barrier_ev": 0.089, "insulator_gap_ev": 0.087, "density_g_cm3": 0.069, "optical_permittivity": 0.048}, "partly_crystallised_but_counted_with_the_rest": {"stacks": "0 of 10", "cells_of_the_glass": "0 of 6"}, "definitions": "The barrier for holes is the channel's valence edge less the insulator's, and that for electrons is the insulator's conduction edge less the channel's. By our own rule, the glass's valence edge passes over one filled level for every 20 anions, which in oxides usually puts it 0.2 to 0.7 eV under the highest, and with nitrogen can put it further. Its conduction edge passes over up to as many empty levels that are spread over fewer than ten atoms.", "run_times": ["r²SCAN and HSE06 on the channel's crystal in our DFT code (4 atoms): 11 s on 16 vCPUs (Intel Xeon).", "melt, quench and vibrations of the glass with PET-MAD, 6 runs (117 atoms): 2,495 to 3,438 s each on 4 vCPUs (AMD EPYC).", "r²SCAN relaxation of the glass in our DFT code, 6 runs (117 atoms): 201 to 480 s each on 16 vCPUs (AMD EPYC, Intel Xeon).", "levels of the glass in our DFT code, once with HSE06 and twice with dielectric-dependent PBE0, 6 runs (117 atoms): 393 to 730 s each on 16 vCPUs (AMD EPYC, Intel Xeon).", "melt and quench of the insulator on the channel with PET-MAD, 10 runs (307 atoms): 1,195 to 2,405 s each on 16 vCPUs (AMD EPYC, Intel Xeon).", "r²SCAN relaxation of the stack in our DFT code, 10 runs (397 atoms): 407 to 782 s each on 16 vCPUs (AMD EPYC, Intel Xeon)."]}